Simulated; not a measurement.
{"formula": "La5Bi2O12", "space_group": "C2/m", "property": "orbital make-up of the electronic states", "method": {"name": "r²SCAN, with Löwdin's projections of the states", "program": "our DFT code", "known_error": "In our tests on 61 crystals, our DFT code and VASP agreed within 0.05 eV on a centre and 1 point on a share nine times in ten, but another choice of orbitals often changes a share by 10 to 60% of itself, and typically moves a centre by 0.1 eV, or by 0.3 for an early metal's d and 0.7 for a metal's p."}, "notes": ["Our DFT code projects the states on free atoms' orbitals, made orthogonal by Löwdin's method, and our own script averages over energy, so counts and shares are approximate.", "A shell's centre is the mean energy of the middle 80% of its filled states, over all its element's atoms, and its marks are the means around their 10% and 90% points. Its count includes its share of the bonds, so a formally empty shell has one too.", "What a shell has below the lowest energy that is counted, as in the 2s bands of N, O and F, is left out, so its count can be short.", "Energies are from the Fermi level, and states are counted down to −12 eV, or −17 for Bi 6s. A shell may have gaps between its marks, so its centre is a mean and needn't be a level. Weight in a distant band can pull a mark far out, and the centre too.", "Densities of states are of both spins, and are converged to about 5%, except beside narrow peaks and in dips. Those at the Fermi level are averaged over about 0.1 eV, so beside a steep edge they take in its tail.", "The rest of the states lies in shells that aren't named, such as most elements' outer s, or in no orbital, as between the atoms. Most metals' empty p shells aren't projected on, so their neighbours' counts and shares take in part of that weight.", "The d shell of La is wide enough to take in part of the neighbours' states, so its weight in the filled states and at the Fermi level can be too high.", "The f shell of La is empty in the free atom, so its count is mixed in from other states, and its weight in the filled states and at the Fermi level depends much on the projection.", "These states are calculated without spin–orbit coupling, which would split Bi 6p."], "caution": "The crystal's structure or ground state is in some doubt; see the notes after the results.", "structure": {"cell": {"a": 13.191, "b": 6.405, "c": 7.855, "beta": 107.38}, "sites": [["La", "2a", 0, 0, 0], ["La", "4i", 0.2997, 0, 0.1352], ["La", "4i", 0.3033, 0, 0.6706], ["Bi", "4h", 0, 0.2451, 0.5], ["O", "4i", 0.001, 0, 0.6882], ["O", "4i", 0.4987, 0, 0.6871], ["O", "8j", 0.1552, 0.2475, 0.0755], ["O", "8j", 0.1676, 0.2694, 0.585]], "relaxed_in": "r²SCAN", "starting_structure": "a calculated one from the Alexandria database"}, "values": {"filled_shells": {"La 5d": {"electrons_per_atom": 1.1, "centre_eV": -3.55, "lower_mark_eV": -5.3, "upper_mark_eV": -2.4}, "La 4f": {"electrons_per_atom": 0.2, "centre_eV": -2.8, "lower_mark_eV": -4.3, "upper_mark_eV": -2.0}, "Bi 6s": {"electrons_per_atom": 1.2, "centre_eV": -10.32, "lower_mark_eV": -11.6, "upper_mark_eV": -3.6}, "Bi 6p": {"electrons_per_atom": 1.1, "centre_eV": -5.86, "lower_mark_eV": -6.7, "upper_mark_eV": -4.7}, "O 2p": {"electrons_per_atom": 4.8, "centre_eV": -3.42, "lower_mark_eV": -5.6, "upper_mark_eV": -2.2}}, "states_at_the_fermi_level_per_eV_per_atom": 0.12, "mean_states_per_eV_per_atom_in_ranges_from_the_fermi_level": {"−1.5 to 0 eV": 0.035, "−0.3 to 0 eV": 0.14, "0 to 0.3 eV": 0.13, "0 to 1.5 eV": 0.11}, "shares_at_the_fermi_level_percent": {"O 2p": 57, "Bi 6s": 27, "La 5d": 5, "La 4f": 3, "the rest": 9}, "states_at_the_fermi_level_per_eV_per_atom_of_its_element": {"La 5d": 0.021, "La 4f": 0.013, "Bi 6s": 0.31, "Bi 6p": 0.003, "O 2p": 0.11}}, "ground_state": {"method": "r²SCAN", "program": "our DFT code", "energy_above_hull_meV_per_atom": 83, "magnetic_order": "none"}, "notes_on_the_results": {"notes": ["Within 1.5 eV of the Fermi level the density of states, per eV and atom and averaged over about 0.1 eV, is highest (0.36) at +0.50 eV. It stays above half of that from +0.28 to +0.68 eV. Within 1.5 eV of the Fermi level it is lowest (0.000) at the upper end of that range.", "The remaining notes are on the crystal's structure and ground state.", "By the formula's charges, its Bi has a partly filled s shell, so in the real crystal those ions may split into two valences and open a gap. In our tests BaBiO₃, SrBiO₃ and BiO₂ were metals with one Bi site, but had gaps in lower forms with two."]}, "run_times": {"this_property": ["Our DFT code, r²SCAN single point with density of states (19 atoms, 180 k-points, 1,296-point k-mesh for the density of states): 79 s on 16 vCPUs (AMD EPYC)."]}}